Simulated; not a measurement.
{"material": "amorphous Hf₄₈La₂₉Al₂₃ oxide", "nominal_atomic_percent": {"Al": 8.39, "Hf": 17.52, "La": 10.58, "O": 63.5}, "how_its_cells_were_made": "The learned potential PET-MAD-S 1.6 cooled 6 melts of about 99 atoms (starting temperature 4000 to 4500 K) at 88 to 99 K/ps, with its pressure corrected to DFT's, to 45% of their starting temperature, and then to 300 K in a few ps. VASP, in r²SCAN+rVV10 without spin, then relaxed each glass's atoms and volume at 0 K. Springs kept the hot anions from pairing. So fast a quench leaves more disorder than a real glass has, and the composition may really crystallise or unmix.", "cell": "Number 4 of 6. One cell's values scatter about the glass's.", "atoms_in_the_cell": {"Al": 9, "Hf": 18, "La": 11, "O": 66}, "structure": {"method": "A learned potential's quench, last relaxed in r²SCAN+rVV10 by our DFT code.", "cubic_cell_side_angstrom": 11.101, "positions_angstrom": {"Al": [[6.15, 1.47, 4.24], [4.55, 1.92, 1.92], [3.0, 10.73, 6.17], [10.83, 3.58, 4.84], [8.49, 0.17, 8.4], [5.39, 3.71, 6.27], [3.27, 8.17, 3.98], [8.57, 8.77, 6.08], [4.86, 11.02, 10.59]], "Hf": [[9.53, 0.03, 3.86], [3.84, 7.85, 0.73], [5.28, 7.19, 6.23], [8.48, 2.08, 6.17], [9.36, 7.97, 3.14], [5.6, 8.52, 9.24], [6.1, 4.98, 9.3], [7.2, 7.49, 0.69], [9.08, 7.16, 9.1], [0.5, 0.96, 6.46], [5.93, 10.92, 7.07], [2.25, 4.78, 6.16], [1.42, 5.62, 3.17], [2.96, 6.59, 8.69], [2.72, 2.52, 4.22], [8.89, 4.91, 2.07], [2.98, 4.57, 0.35], [9.68, 10.29, 0.52]], "La": [[7.52, 2.15, 0.65], [0.45, 2.39, 1.25], [5.29, 5.28, 3.07], [1.7, 10.29, 2.35], [11.01, 3.67, 8.77], [3.41, 2.34, 8.82], [6.05, 9.59, 3.09], [0.78, 8.23, 6.14], [0.33, 6.9, 0.23], [1.56, 9.95, 9.57], [8.43, 5.66, 5.76]], "O": [[2.97, 4.69, 4.17], [1.15, 4.81, 1.33], [1.54, 10.4, 7.17], [10.82, 10.37, 5.24], [4.28, 3.66, 1.54], [2.53, 6.41, 10.67], [9.61, 8.01, 7.42], [9.4, 0.78, 1.95], [8.76, 6.32, 0.37], [9.64, 3.51, 0.82], [1.89, 4.8, 8.14], [5.15, 1.46, 0.25], [9.73, 7.58, 5.03], [7.87, 6.63, 2.89], [3.24, 0.23, 10.05], [5.61, 7.45, 1.93], [10.24, 8.74, 10.41], [7.19, 7.65, 5.92], [4.79, 7.46, 4.34], [1.17, 1.74, 8.24], [1.09, 3.0, 5.94], [6.64, 2.76, 5.49], [7.17, 4.0, 2.21], [1.66, 7.55, 3.8], [5.86, 5.29, 5.61], [1.95, 8.74, 0.67], [7.54, 8.3, 9.9], [5.58, 11.05, 5.06], [8.74, 0.25, 10.15], [4.1, 4.57, 9.78], [5.05, 6.66, 8.21], [7.29, 1.31, 7.67], [10.51, 9.56, 2.48], [7.13, 3.85, 10.43], [5.24, 9.46, 0.29], [10.25, 1.77, 4.93], [0.42, 0.02, 0.4], [4.7, 2.5, 3.78], [6.03, 0.89, 2.52], [2.98, 9.27, 5.28], [5.59, 6.77, 10.65], [5.65, 3.62, 7.95], [9.78, 1.0, 7.49], [8.33, 9.51, 4.31], [9.57, 3.72, 6.59], [7.95, 10.03, 7.2], [0.55, 5.35, 5.15], [3.65, 8.4, 9.67], [10.55, 5.83, 9.42], [3.67, 3.28, 6.18], [3.23, 6.23, 1.98], [2.8, 1.43, 2.36], [5.85, 10.61, 9.17], [7.77, 5.87, 8.29], [5.28, 9.0, 7.23], [7.91, 1.0, 4.51], [1.43, 7.78, 8.37], [3.69, 9.14, 2.56], [1.82, 3.15, 10.57], [8.12, 9.1, 1.56], [0.91, 3.28, 3.42], [3.12, 6.58, 6.51], [9.43, 4.3, 3.94], [2.2, 0.79, 5.08], [4.07, 0.54, 7.22], [10.59, 6.46, 2.49]]}}, "density": {"method": "The volume that VASP's r²SCAN+rVV10 gave after the learned potential's quench.", "known_error": "It was 4% from the measured density (root mean square) in 45 oxide glasses and dense films.", "g_per_cm3": 7.33}, "thermal_conductivity": {"method": "Calculated by the harmonic theory of Allen and Feldman, in r²SCAN+rVV10 without spin, by our plane-wave PAW DFT code. That relaxed the cell's atoms again at its volume, to 0.003 eV/Å, and found its force constants by perturbation theory, at 500 eV and Γ. They were interpolated to 4×4×4 wavevectors, with the long-ranged forces of the Born charges. A mode's diffusivity sums its couplings to the others by the heat flux, and we gave that sum's delta function a Gaussian's standard deviation of 1.1 meV, which is four spacings of the lower half of the modes. The modes have Bose–Einstein statistics, and the structure is frozen at every temperature. Anharmonicity, the long free paths of sound waves, any electrons' heat and a film's interfaces are left out.", "known_error": "It usually reads low, and it failed its check on films. For about 55 bulk oxide glasses at room temperature, it gave a median 0.8 of the measured value, and 0.65 to 1.1 for eight in ten. About a quarter of those were measured as diffusivities, which we multiplied by our own heat capacities. For 19 oxide and nitride films the median was 0.8 too, but that range was 0.5 to 1.6, and it predicted the changes between one laboratory's films no better than assuming none. In–Zn and In–Ga–Zn oxides read 0.45 to 0.75, and no oxide of Hf or Zr could be checked. Other temperatures are nearly unchecked, and the cold values can be much lower still, as Si₃N₄'s was at 100 K.", "at_300_k_w_per_m_k": 0.776, "along_x_y_and_z_at_300_k_w_per_m_k": [0.773, 0.755, 0.8], "by_temperature_w_per_m_k": {"100 K": 0.377, "150 K": 0.523, "200 K": 0.635, "250 K": 0.717, "300 K": 0.776, "400 K": 0.849, "500 K": 0.889, "600 K": 0.913}}, "dielectric_response": {"method": "Perturbation theory in r²SCAN+rVV10 by our DFT code, on a shifted 2×2×2 mesh, with the ions' part from the harmonic modes at Γ. One soft mode can dominate that part in a cell.", "known_error": "These weren't themselves checked against measurements. In 356 oxide cells both constants were a median 2% above those of a method in VASP, whose static constant erred by about 25% against measured oxides. That one was 1.6 to 1.8 times too high for five of nine films with much La or Zr, and only 0.4 to 0.6 of the four highest measured constants, those of Nb₂O₅, SrTa₂O₆, LaLuO₃ and a bismuth borate.", "electronic_dielectric_constant": 4.0, "static_dielectric_constant": 21.5, "mean_born_charges_e": {"Al": 2.91, "Hf": 4.68, "La": 4.22, "O": -2.38}}, "run_times": ["r²SCAN+rVV10 relaxation, perturbation theory with a field and Allen–Feldman sums in our DFT code (104 atoms): 1,171 s on 16 vCPUs (AMD EPYC)."]}